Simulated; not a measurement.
{"material": "amorphous Ge₃₅S₆₅", "family": "infrared chalcogenide glasses", "design": {"base": "S", "second": "Ge", "second_percent": 35, "third": null, "third_percent": 0, "fourth": null, "fourth_percent": 0}, "nominal_atomic_percent": {"Ge": 35.0, "S": 65.0}, "method": "One cell of this glass, which learned potentials quenched from the melt and DFT then relaxed. One cell's values scatter about the glass's. The melts were cooled under a load, which was chosen to bring six trial glasses near their measured densities. So fast a quench leaves more disorder than a real glass has, and the composition may really crystallise or unmix. VASP then calculated the cells in r²SCAN+rVV10 at one k-point, without spin. A cell counts as relaxed if no force is over 0.15 eV/Å. A learned potential proposes how the ions follow a strain or a field, and directions in which it slides are pinned. That can leave one cell's modulus a fifth too high. The moduli are Voigt's averages, an upper bound. Neighbours are counted within 0.4 Å of the sum of their covalent radii but not across four-membered rings, and their means are over the atoms. The mean bond length averages each kind of bond's median. The formation energy is from the elements' crystals and molecules, whose runs had their own cutoff and k-meshes, with no correction. The electrons' responses are plain r²SCAN's. The spectrum is of independent electrons on a finer mesh, with the empty bands raised by HSE06's shift. Tauc's line is fitted where α is 100,000 to 400,000 per cm. The index is at 1550 nm, from that spectrum alone. The index leaves out the defects' absorption, below the Tauc gap or under 0.25 eV in r²SCAN. A nearly gapless cell's index can be a fifth from the others'.", "check_against_measurements": {"summary": "Against measurements on chalcogenide films and glasses, this method's mean error, and its root-mean-square error in a change, were: density 3% low and 4% (32 cases, and 1 with no value); Young's modulus 14% low and 20% (32 cases); index 7% high and 11% (18 cases); dielectric constant κ 4% high and 24% (8 cases, and 2 with no value); Tauc gap 22% low and 29% (27 cases). Over amorphous materials of all sorts, they were 1% high and 2% for 50 bond lengths, and 1% high and 13% for 53 coordination numbers. Between like materials the Tauc gap did no better than predicting no change. There were too few cases to judge dielectric constant κ. No formation energy or thermal conductivity was compared.", "properties": {"density": {"bar": "met", "least_change_taken_as_resolved": "10%"}, "Young's modulus": {"bar": "missed, with an error in a change of 20%, against a bar of 13% and 44% for predicting no change", "least_change_taken_as_resolved": "22%"}, "refractive index": {"bar": "missed, with an error in a change of 11%, against a bar of 3.5% and 22% for predicting no change", "least_change_taken_as_resolved": "13%"}, "mean bond length": {"bar": "missed, with an error in a change of 2.7% among films, against a bar of 2% and 22% for predicting no change", "least_change_taken_as_resolved": "4%"}, "mean coordination number": {"bar": "missed, with an error in a change of 13% (15% among films), against a bar of 10% and 69% for predicting no change", "least_change_taken_as_resolved": "17%"}}, "failed": {"Tauc gap, between like materials": "an error in a change of 29%, against a bar of 9% and 24% for predicting no change"}}, "atoms_in_the_cell": {"Ge": 35, "S": 65}, "density_g_per_cm3": 2.82, "youngs_modulus_gpa": 20.319, "mean_coordination": 2.66, "mean_bond_length_angstrom": 2.24, "formation_energy_ev_per_atom": -0.284, "bulk_modulus_gpa": 13.83, "shear_modulus_gpa": 8.094, "failures": [], "structure_from_the_learned_potential": {"cubic_cell_side_angstrom": 13.825, "positions_angstrom": {"Ge": [[8.034, 0.505, 9.87], [13.408, 0.936, 8.793], [13.676, 4.368, 0.701], [5.051, 13.485, 8.406], [3.857, 12.234, 0.344], [3.586, 9.5, 2.256], [11.505, 10.076, 2.518], [2.731, 13.775, 6.091], [11.91, 6.687, 2.534], [13.489, 0.134, 4.494], [12.256, 3.518, 3.594], [7.196, 10.918, 9.03], [2.598, 0.84, 2.731], [9.823, 9.439, 11.027], [4.158, 6.339, 9.416], [5.878, 8.198, 7.388], [10.14, 0.751, 3.702], [2.388, 4.543, 11.879], [10.649, 6.59, 10.973], [2.542, 8.116, 6.792], [0.549, 8.746, 3.966], [5.637, 6.87, 1.497], [9.86, 11.842, 1.854], [6.656, 4.966, 4.302], [3.951, 1.702, 13.524], [12.733, 11.183, 9.97], [13.056, 3.678, 11.32], [13.58, 8.767, 8.458], [6.139, 5.752, 7.044], [6.533, 10.213, 0.747], [7.51, 2.626, 12.157], [6.76, 3.45, 1.179], [11.126, 2.022, 6.675], [12.606, 12.035, 13.349], [10.217, 3.414, 9.392]], "S": [[12.746, 5.856, 10.955], [6.165, 8.215, 13.627], [5.853, 0.947, 9.989], [10.068, 7.909, 12.653], [4.077, 3.083, 11.822], [13.284, 2.607, 13.279], [0.067, 13.088, 10.236], [11.357, 4.065, 7.599], [1.549, 5.516, 13.709], [8.727, 10.353, 0.613], [0.003, 9.462, 10.728], [11.698, 5.395, 0.728], [1.167, 3.595, 10.261], [1.09, 7.157, 5.376], [2.135, 10.307, 3.735], [4.102, 13.075, 2.425], [6.137, 1.444, 0.225], [5.032, 8.357, 9.429], [10.462, 8.1, 9.341], [7.62, 9.587, 7.272], [12.6, 9.973, 4.501], [11.45, 0.186, 7.788], [11.527, 12.991, 4.429], [0.695, 12.862, 6.1], [8.536, 2.284, 8.55], [2.569, 6.141, 7.894], [8.685, 3.513, 0.174], [11.655, 2.125, 10.552], [5.658, 10.221, 2.794], [10.883, 11.411, 11.33], [2.878, 13.699, 12.825], [8.039, 5.119, 6.055], [11.421, 5.417, 4.354], [13.089, 2.299, 5.385], [8.579, 12.611, 8.559], [10.298, 8.167, 2.525], [5.697, 4.772, 9.006], [8.498, 13.259, 2.986], [0.482, 0.111, 2.454], [5.886, 11.935, 13.332], [4.442, 8.753, 5.797], [11.064, 2.2, 2.269], [5.017, 11.406, 9.185], [12.192, 10.674, 7.934], [4.74, 5.115, 5.396], [5.872, 13.482, 6.307], [9.335, 1.952, 5.382], [5.274, 4.944, 0.454], [1.755, 9.858, 7.782], [2.898, 1.733, 4.754], [8.856, 0.699, 11.868], [12.85, 10.148, 0.772], [7.656, 9.964, 10.997], [9.2, 4.91, 10.661], [3.589, 7.29, 2.298], [7.256, 6.691, 3.012], [2.837, 10.268, 0.283], [10.951, 13.237, 0.561], [6.762, 2.96, 3.331], [3.346, 6.486, 11.449], [0.448, 3.873, 2.774], [4.331, 12.272, 5.673], [3.021, 0.556, 8.2], [2.957, 2.62, 1.447], [0.129, 7.482, 2.172]]}}, "structure_relaxed_by_dft": {"cubic_cell_side_angstrom": 13.965, "positions_angstrom": {"Ge": [[8.082, 0.533, 9.98], [13.545, 0.889, 8.867], [13.786, 4.399, 0.682], [5.109, 13.608, 8.511], [3.976, 12.392, 0.397], [3.649, 9.624, 2.278], [11.676, 10.141, 2.544], [2.787, 13.895, 6.133], [12.092, 6.735, 2.591], [13.657, 0.13, 4.53], [12.378, 3.492, 3.584], [7.244, 11.052, 9.186], [2.639, 0.846, 2.764], [9.879, 9.498, 11.128], [4.185, 6.395, 9.49], [5.927, 8.322, 7.513], [10.298, 0.706, 3.737], [2.364, 4.55, 11.987], [10.717, 6.646, 11.052], [2.574, 8.276, 6.876], [0.606, 8.852, 3.986], [5.7, 6.971, 1.505], [9.99, 11.9, 1.892], [6.734, 5.085, 4.332], [4.0, 1.744, 13.694], [12.785, 11.286, 10.071], [13.113, 3.718, 11.424], [13.684, 8.875, 8.51], [6.203, 5.88, 7.098], [6.615, 10.311, 0.788], [7.574, 2.692, 12.275], [6.822, 3.561, 1.181], [11.26, 2.004, 6.719], [12.69, 12.079, 13.457], [10.294, 3.425, 9.446]], "S": [[12.828, 5.903, 11.091], [6.243, 8.322, 13.774], [5.897, 0.986, 10.075], [10.114, 7.949, 12.75], [4.088, 3.121, 11.976], [13.303, 2.656, 13.398], [13.935, 13.206, 10.362], [11.447, 4.054, 7.643], [1.543, 5.525, 13.825], [8.82, 10.322, 0.766], [13.904, 9.572, 10.814], [11.844, 5.493, 0.745], [1.121, 3.561, 10.409], [1.191, 7.283, 5.403], [2.18, 10.433, 3.742], [4.179, 13.236, 2.48], [6.204, 1.546, 0.241], [5.066, 8.417, 9.561], [10.534, 8.174, 9.431], [7.677, 9.715, 7.421], [12.804, 10.103, 4.518], [11.58, 0.158, 7.828], [11.697, 13.098, 4.475], [0.732, 12.993, 6.132], [8.62, 2.266, 8.605], [2.628, 6.257, 7.926], [8.747, 3.62, 0.156], [11.72, 2.162, 10.638], [5.719, 10.334, 2.832], [10.924, 11.478, 11.438], [2.994, 13.841, 12.991], [8.111, 5.236, 6.101], [11.546, 5.399, 4.357], [13.22, 2.301, 5.398], [8.618, 12.751, 8.691], [10.476, 8.217, 2.664], [5.731, 4.832, 9.029], [8.655, 13.323, 3.06], [0.518, 0.123, 2.483], [6.022, 12.08, 13.544], [4.498, 8.923, 5.914], [11.213, 2.128, 2.263], [5.058, 11.536, 9.334], [12.269, 10.805, 8.021], [4.815, 5.272, 5.42], [5.946, 13.571, 6.415], [9.495, 1.984, 5.375], [5.273, 5.03, 0.507], [1.754, 10.005, 7.867], [2.944, 1.728, 4.797], [8.91, 0.75, 11.982], [12.954, 10.173, 0.745], [7.705, 10.054, 11.135], [9.27, 4.962, 10.678], [3.645, 7.407, 2.294], [7.349, 6.78, 2.993], [2.945, 10.424, 0.295], [11.034, 13.28, 0.545], [6.861, 3.081, 3.344], [3.329, 6.492, 11.519], [0.426, 3.856, 2.747], [4.401, 12.39, 5.755], [3.065, 0.535, 8.258], [2.973, 2.64, 1.471], [0.18, 7.522, 2.23]]}}, "run_times": ["melt and quench on a learned NEP in LAMMPS, and an anneal on PET-MAD-S 1.6, 6 runs (100 atoms): 862 to 2,202 s each on 4 vCPUs (AMD EPYC, Intel Xeon).", "r²SCAN+rVV10 relaxation in VASP, 6 runs (100 atoms): 244 to 1,373 s each on 16 vCPUs (AMD EPYC, Intel Xeon).", "r²SCAN response to a field in VASP, 4 runs (100 atoms): 1,299 to 2,143 s each on 16 vCPUs (AMD EPYC, Intel Xeon).", "r²SCAN+rVV10 force constants in VASP, 4 runs (100 atoms): 427 to 1,240 s each on 16 vCPUs (AMD EPYC, Intel Xeon).", "r²SCAN+rVV10 elastic constants in VASP, 6 runs (100 atoms): 688 to 1,077 s each on 16 vCPUs (AMD EPYC, Intel Xeon).", "HSE06 levels in VASP, 4 runs (100 atoms): 141 to 526 s each on 16 vCPUs (AMD EPYC, Intel Xeon).", "r²SCAN optical spectrum in VASP, 4 runs (100 atoms): 365 to 1,320 s each on 16 vCPUs (AMD EPYC, Intel Xeon)."]}